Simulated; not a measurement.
{"formula": "Zn2SnO4", "space_group": "P4_122", "property": "large polarons", "method": {"name": "r²SCAN, by Fröhlich's model and Feynman's solution of it, from the band masses, the Born charges and the vibrations at Γ", "program": "dft", "known_error": "In our tests on six simple semiconductors and halides, the electrons' coupling lay within 20% of the value that follows from measurements in five (listed by Devreese, arXiv:cond-mat/0004497) and was half of it in CuCl (whose measured phonon we took from memory), and holes, edges of d or f bands and compounds of Pb, Bi or Po weren't tested."}, "notes": ["Spin–orbit coupling is left out. Where the edge is made of the p, d or f levels of Sn, it can change a mass severalfold, and the other values change with the mass.", "Masses are in electron masses, at the polar phonons' energy from each band edge, and α is the Fröhlich coupling. The model leaves out short-range forces, which can trap a carrier whatever its α.", "The remaining notes are on the crystal's structure and ground state.", "The gap of an oxide of Zn, Cd, In or tetravalent Sn in r²SCAN is often half the real one."], "values": {"electron_frohlich_coupling": 1.1, "electron_polaron_binding_meV": 74, "electron_polaron_mass_m_e": 0.3, "hole_frohlich_coupling": null, "hole_polaron_binding_meV": null, "hole_polaron_mass_m_e": null, "mean_longitudinal_polar_phonon_meV": 67}, "structure": {"cell": {"a": 6.133, "c": 8.616}, "sites": [["Zn", "4a", 0, 0.2248, 0], ["Zn", "4c", 0.2539, 0.2539, 0.375], ["Sn", "4b", 0.5, 0.2339, 0], ["O", "8d", 0.0103, 0.2553, 0.756], ["O", "8d", 0.2574, 0.4775, 0.9901]], "relaxed_in": "r²SCAN", "starting_structure": "a calculated one from the Alexandria database"}, "ground_state": {"method": "r²SCAN", "program": "dft", "energy_above_hull_meV_per_atom": 8, "magnetic_order": "none"}, "notes_on_the_results": {"notes": ["ε∞ is 4.09 and ε₀ is 11.0, and 1/ε∞ − 1/ε₀, as a mean over directions, is 0.153. The longitudinal polar modes that screen most lie between 45 and 81 meV.", "Electrons, at Γ: the conductivity mass is 0.24, and α uses ⟨√m⟩² = 0.24. Summed over the polar modes, α is 1.10, and with a mean phonon of 67 meV the length √(ħ/2mω) is 15.3 Å. The polaron is bound by 74.2 meV, and its mass is 0.30.", "Holes, at Z: the conductivity mass is 2.7, and α uses ⟨√m⟩² = 3.4, over 4 bands. Summed over the polar modes, α is 4.09, and with a mean phonon of 67 meV the length √(ħ/2mω) is 4.1 Å. The polaron is bound by 290 meV, and its mass is 13. With the band's anisotropy, the coupling is taken to add to the polaron's mass as α = 5.39 would in a round band. The bands' mixing, which is left out, would make the polaron heavier. By direction and band, the masses run from about 0.85 to 35 or more, so one mass stands for them only roughly. So heavy a carrier, with so short a length, may really be a small polaron, which this model doesn't describe. None of these numbers for the holes counts as a value, since in r²SCAN another valley, or a flat stretch of the band, lies within 0.05 eV of their edge, and the model leaves that out."]}, "run_times": {"this_property": ["r²SCAN DFPT Γ-point phonons, permittivity and Born charges with their ground state (28 atoms, 54 k-points, 96-point k-mesh for the field's response in a reduced basis): 28 min on 16 vCPUs (AMD EPYC).", "r²SCAN single point with band energies, 4 runs (28 atoms, 36 k-points): from 14 s to 22 s (both of those: bands at 32 k-points) on 16 vCPUs, summing to 69 s.", "r²SCAN single point with band energies (28 atoms, 36 k-points, bands at 5 k-points): 22 s on 4 vCPUs (AMD EPYC).", "Together these used 7.8 vCPU-hours."]}}